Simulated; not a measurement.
{"material": "amorphous Lu₂O₃ on monolayer WSe₂", "family": "amorphous insulators on monolayer channels", "design": {"channel": "WSe2", "host": "Lu", "guest": null, "share": 0.2, "nitrogen": 0}, "what": "one periodic stack of amorphous Lu₂O₃ and monolayer WSe₂, with two interfaces", "formula": "Lu48W12H8O76Se24", "method": "A stack is periodic, with one perfect trigonal prismatic sheet of 12 formula units between the two faces of a film of the insulator. The film was melted and quenched alone by the learned potential PET-MAD, with every mass set to 25 u, and four hydrogens on each face, which extra anions balance (two H₂O in an oxide). Restraints kept it within 21 Å, the anions apart, and each hydrogen on an anion near its face. That potential, with D3's dispersion, laid the sheet on the film and set the stack's height. Then r²SCAN+rVV10 relaxed its atoms for up to about eight steps at Γ, and r²SCAN at one other k-point lined up the sheet and the film's middle by the potentials at their atoms. The insulator's edges are medians over 6 cells of the glass alone, which PET-MAD quenched and r²SCAN relaxed. They are from PBE0 with 1/ε∞ of exact exchange, in one snapshot of PET-MAD's zero-point and 300 K vibrations. The sheet is cut from the 2H crystal, as r²SCAN+rVV10 relaxes that. Its edges are the free sheet's in HSE06, each moved as spin–orbit coupling moves r²SCAN's. The code is our DFT code, but for the crystal, the spin–orbit shifts and the glass's ε∞, which are VASP's.", "check_against_measurements": {"summary": "This method failed its check, against 20 barriers for holes by photoemission on MoS₂ and WS₂ of one or more layers. A change of insulator was 1.31 eV off (root mean square), where 0.5 was allowed and predicting no change gives 1.28. The values were 1.0 eV off, and the worst, one each of TiO₂ and ZnO, 2.5 eV. Three changes of channel on silica were 0.95 eV off, against 0.57. Six conduction edges by internal photoemission were from 0.4 eV too low to 1.4 eV too high. These figures are from before hydrogen was tethered to the anions in the melt. The channel's gap, which the barrier for electrons subtracts, is unchecked, as are the density, the permittivity and the bonds.", "properties": {}}, "caveats": ["The barriers rest on the dipoles of the film's faces, which the potential and the assumed amount of hydrogen set, and the standard errors leave that out. The potential feels no long-range field, and nothing keeps a film unpolarised. So a stack's barriers are for the film's middle, between faces whose own can differ by 2 eV. An insulator that is grown on a sheet may meet it quite differently, and its screening of the sheet's gap isn't included.", "A stack has a gap if r²SCAN gives it over 0.3 eV at its one k-point. The others are averaged in, and the mean is unsound if they are the majority.", "By our own rule, a cell is partly crystallised if its cations' strongest Bragg peak is over half a perfect crystal's. Glassy ones have 0.15 to 0.4 of it, and some lie between.", "The hybrid's gaps of these glasses can miss those of real films by about 2 eV either way. Silica's is 9.9 eV against a measured 8.9 (Afanas'ev and Stesmans, 2000).", "The quick quench leaves defects in some films, such as molecules of water, or silicon with under four anions."], "this_stack": {"electron_barrier_ev": 1.952, "hole_barrier_ev": 1.779, "r2scan_gap_at_one_k_point_ev": 1.792}, "mean_of_all_stacks": {"electron_barrier_ev": 2.285, "hole_barrier_ev": 1.447, "percent_with_a_gap": 100.0}, "partly_crystallised": false, "strongest_bragg_peak_of_the_cations": 0.363, "closest_pair_across_without_hydrogen": {"atoms": "Se–O", "angstrom": 2.93}, "hydrogens_on_no_anion": 0, "oxygens_with_two_or_more_hydrogens": 0, "quench_ps": 14.1, "structure_from_learned_potential": {"lattice_angstrom": [[11.424, 0.0, 0.0], [-5.712, 9.894, 0.0], [0.0, 0.0, 24.441]], "sites_fractional": [["W", 0.1326, 0.6404, 0.0672], ["Se", 0.7987, 0.3075, 0.0007], ["Se", 0.7998, 0.306, 0.137], ["W", 0.2987, 0.9736, 0.0674], ["Se", 0.9651, 0.6392, 0.9996], ["Se", 0.968, 0.6422, 0.1361], ["W", 0.1338, 0.1395, 0.0678], ["Se", 0.799, 0.8044, 0.9992], ["Se", 0.7975, 0.8061, 0.1353], ["W", 0.2987, 0.4735, 0.0668], ["Se", 0.9679, 0.1419, 0.0005], ["Se", 0.9658, 0.1394, 0.1349], ["W", 0.4615, 0.8031, 0.0655], ["Se", 0.1317, 0.4736, 0.9989], ["Se", 0.1337, 0.4745, 0.1359], ["W", 0.4657, 0.3049, 0.0677], ["Se", 0.1318, 0.9728, 0.9996], ["Se", 0.132, 0.9728, 0.1366], ["W", 0.6315, 0.6396, 0.067], ["Se", 0.3004, 0.3064, 0.9992], ["Se", 0.2997, 0.3074, 0.135], ["W", 0.7994, 0.972, 0.0666], ["Se", 0.4652, 0.6386, 0.9983], ["Se", 0.4643, 0.6395, 0.1342], ["W", 0.6311, 0.1415, 0.0679], ["Se", 0.2974, 0.807, 0.9981], ["Se", 0.2992, 0.8067, 0.1349], ["W", 0.801, 0.4739, 0.069], ["Se", 0.4659, 0.14, 0.999], ["Se", 0.4641, 0.1388, 0.1367], ["W", 0.9659, 0.8068, 0.0677], ["Se", 0.6343, 0.4718, 0.0009], ["Se", 0.6319, 0.4735, 0.1351], ["W", 0.9667, 0.3085, 0.068], ["Se", 0.6324, 0.9748, 0.9992], ["Se", 0.6272, 0.9682, 0.1313], ["O", 0.0194, 0.4553, 0.5536], ["O", 0.5782, 0.6537, 0.4736], ["O", 0.7567, 0.4782, 0.7295], ["O", 0.5055, 0.9327, 0.5254], ["Lu", 0.9838, 0.8154, 0.5338], ["Lu", 0.8666, 0.2648, 0.2716], ["O", 0.6356, 0.8547, 0.6706], ["O", 0.0518, 0.4893, 0.7627], ["Lu", 0.0778, 0.8675, 0.672], ["O", 0.2307, 0.6302, 0.3084], ["Lu", 0.1681, 0.6602, 0.7036], ["Lu", 0.171, 0.008, 0.4353], ["Lu", 0.4518, 0.9976, 0.7082], ["Lu", 0.5241, 0.25, 0.5811], ["Lu", 0.9807, 0.9128, 0.3238], ["O", 0.2499, 0.4447, 0.3761], ["Lu", 0.842, 0.6782, 0.7546], ["O", 0.2979, 0.5682, 0.4889], ["Lu", 0.4793, 0.1505, 0.8258], ["O", 0.0281, 0.0542, 0.3866], ["O", 0.8693, 0.3665, 0.6543], ["O", 0.2613, 0.0442, 0.8691], ["Lu", 0.6468, 0.5157, 0.3304], ["O", 0.7991, 0.6594, 0.578], ["Lu", 0.9344, 0.6577, 0.411], ["Lu", 0.3827, 0.1126, 0.3199], ["O", 0.4895, 0.3944, 0.4992], ["O", 0.4679, 0.6848, 0.8292], ["O", 0.0341, 0.6818, 0.6405], ["O", 0.5024, 0.0718, 0.6157], ["Lu", 0.5488, 0.4066, 0.7452], ["O", 0.9052, 0.7783, 0.8331], ["O", 0.5729, 0.5723, 0.8963], ["Lu", 0.3837, 0.5738, 0.305], ["O", 0.7021, 0.8903, 0.7852], ["O", 0.2796, 0.3717, 0.2724], ["Lu", 0.5939, 0.9414, 0.3035], ["Lu", 0.6479, 0.0051, 0.6087], ["O", 0.7156, 0.3811, 0.5464], ["O", 0.4453, 0.5994, 0.5933], ["O", 0.5602, 0.5617, 0.6822], ["Lu", 0.4811, 0.2459, 0.446], ["O", 0.2758, 0.7228, 0.5638], ["O", 0.375, 0.034, 0.4038], ["Lu", 0.7578, 0.118, 0.8456], ["O", 0.9208, 0.301, 0.8903], ["O", 0.0966, 0.8518, 0.3719], ["O", 0.0172, 0.175, 0.6857], ["O", 0.1379, 0.6596, 0.4082], ["O", 0.4739, 0.8374, 0.3792], ["O", 0.8658, 0.8222, 0.6898], ["O", 0.6893, 0.0927, 0.6924], ["O", 0.7028, 0.8646, 0.5628], ["O", 0.6384, 0.6139, 0.7847], ["Lu", 0.7656, 0.2932, 0.7347], ["Lu", 0.9874, 0.2869, 0.6245], ["Lu", 0.2797, 0.8078, 0.3522], ["O", 0.7136, 0.9508, 0.4436], ["O", 0.1829, 0.482, 0.664], ["O", 0.6518, 0.2028, 0.4516], ["Lu", 0.8193, 0.016, 0.7201], ["Lu", 0.1823, 0.2427, 0.344], ["Lu", 0.8848, 0.5157, 0.6], ["Lu", 0.8673, 0.102, 0.3847], ["Lu", 0.3141, 0.9219, 0.5729], ["O", 0.8292, 0.1513, 0.5677], ["O", 0.856, 0.7728, 0.4592], ["O", 0.0516, 0.0283, 0.5054], ["Lu", 0.3976, 0.4724, 0.8363], ["Lu", 0.6992, 0.7707, 0.4037], ["O", 0.1697, 0.8524, 0.4952], ["O", 0.1784, 0.7084, 0.8558], ["O", 0.7122, 0.4863, 0.4174], ["O", 0.3726, 0.1262, 0.522], ["O", 0.3348, 0.9592, 0.7846], ["O", 0.3813, 0.2733, 0.6245], ["O", 0.1886, 0.0806, 0.2991], ["O", 0.9278, 0.2, 0.4615], ["O", 0.9255, 0.429, 0.4256], ["O", 0.8836, 0.433, 0.3128], ["O", 0.8249, 0.7034, 0.3463], ["Lu", 0.0833, 0.4792, 0.362], ["Lu", 0.215, 0.1585, 0.5636], ["Lu", 0.3586, 0.4335, 0.6554], ["O", 0.5518, 0.2976, 0.3447], ["O", 0.4671, 0.3332, 0.8246], ["O", 0.1851, 0.4059, 0.8366], ["O", 0.7418, 0.0685, 0.2404], ["Lu", 0.0655, 0.4911, 0.8478], ["Lu", 0.3879, 0.8178, 0.827], ["O", 0.7282, 0.1498, 0.3393], ["Lu", 0.1092, 0.338, 0.7506], ["Lu", 0.2317, 0.5207, 0.5742], ["O", 0.7017, 0.2592, 0.819], ["O", 0.7785, 0.9186, 0.3353], ["Lu", 0.6999, 0.5552, 0.501], ["Lu", 0.5405, 0.9882, 0.4431], ["O", 0.5404, 0.0027, 0.8568], ["Lu", 0.7101, 0.7657, 0.8521], ["O", 0.9381, 0.6155, 0.5023], ["Lu", 0.54, 0.7159, 0.7419], ["O", 0.1347, 0.9608, 0.5947], ["O", 0.3803, 0.7691, 0.7379], ["Lu", 0.6888, 0.7229, 0.6294], ["Lu", 0.7445, 0.3262, 0.3787], ["Lu", 0.8603, 0.024, 0.5096], ["O", 0.1707, 0.3111, 0.5813], ["O", 0.8, 0.9688, 0.8897], ["O", 0.5265, 0.5812, 0.368], ["Lu", 0.8514, 0.3141, 0.4998], ["O", 0.2737, 0.8807, 0.6635], ["O", 0.5289, 0.2053, 0.7343], ["O", 0.5657, 0.5478, 0.2584], ["O", 0.3033, 0.2372, 0.4132], ["O", 0.52, 0.7577, 0.2588], ["O", 0.3386, 0.4169, 0.7439], ["O", 0.4158, 0.9635, 0.2927], ["O", 0.0042, 0.2625, 0.3257], ["Lu", 0.125, 0.8525, 0.8281], ["Lu", 0.3912, 0.4789, 0.4424], ["Lu", 0.1385, 0.6447, 0.4932], ["Lu", 0.4952, 0.7375, 0.5274], ["O", 0.0641, 0.7635, 0.748], ["O", 0.89, 0.192, 0.7744], ["H", 0.7313, 0.0274, 0.205], ["H", 0.5826, 0.7291, 0.2468], ["H", 0.2954, 0.3423, 0.2377], ["H", 0.5661, 0.5204, 0.2212], ["H", 0.9789, 0.2747, 0.9085], ["H", 0.2385, 0.0851, 0.8983], ["H", 0.8551, 0.9917, 0.9219], ["H", 0.6059, 0.5086, 0.8944]]}, "structure_after_r2scan": {"lattice_angstrom": [[11.424, 0.0, 0.0], [-5.712, 9.894, 0.0], [0.0, 0.0, 24.441]], "sites_fractional": [["W", 0.105, 0.6035, 0.0699], ["Se", 0.7707, 0.2685, 0.0017], ["Se", 0.7715, 0.2702, 0.1386], ["W", 0.2715, 0.9352, 0.0695], ["Se", 0.9379, 0.6023, 0.0011], ["Se", 0.9383, 0.6032, 0.1383], ["W", 0.1063, 0.1019, 0.0697], ["Se", 0.7704, 0.7686, 0.0012], ["Se", 0.7702, 0.7687, 0.138], ["W", 0.2713, 0.4354, 0.0697], ["Se", 0.9396, 0.104, 0.0026], ["Se", 0.9402, 0.1024, 0.1373], ["W", 0.4357, 0.7674, 0.0689], ["Se", 0.105, 0.4368, 0.0018], ["Se", 0.1051, 0.4366, 0.1386], ["W", 0.4383, 0.2675, 0.0693], ["Se", 0.1042, 0.9347, 0.0011], ["Se", 0.1047, 0.9347, 0.1382], ["W", 0.6036, 0.602, 0.0693], ["Se", 0.272, 0.2688, 0.0009], ["Se", 0.2726, 0.2686, 0.1376], ["W", 0.7703, 0.9352, 0.0694], ["Se", 0.4369, 0.6014, 0.0007], ["Se", 0.4366, 0.6019, 0.1375], ["W", 0.6042, 0.1019, 0.07], ["Se", 0.2705, 0.769, 0.0006], ["Se", 0.2716, 0.7692, 0.1384], ["W", 0.7724, 0.436, 0.0699], ["Se", 0.4387, 0.1014, 0.0008], ["Se", 0.4375, 0.1015, 0.1384], ["W", 0.9374, 0.7687, 0.0697], ["Se", 0.6055, 0.4352, 0.0016], ["Se", 0.6043, 0.4348, 0.1372], ["W", 0.9381, 0.2702, 0.0701], ["Se", 0.6041, 0.9355, 0.0007], ["Se", 0.6003, 0.9321, 0.1365], ["O", 0.0278, 0.4665, 0.5522], ["O", 0.5881, 0.6718, 0.4715], ["O", 0.7628, 0.487, 0.7331], ["O", 0.5136, 0.9456, 0.5244], ["Lu", 0.9914, 0.828, 0.5331], ["Lu", 0.8739, 0.2724, 0.2706], ["O", 0.6392, 0.8638, 0.6712], ["O", 0.0435, 0.4892, 0.7598], ["Lu", 0.0828, 0.8775, 0.6721], ["O", 0.2394, 0.644, 0.3065], ["Lu", 0.1705, 0.6677, 0.7028], ["Lu", 0.1799, 0.0178, 0.4342], ["Lu", 0.459, 0.9997, 0.7093], ["Lu", 0.5421, 0.2593, 0.5937], ["Lu", 0.9929, 0.9264, 0.3222], ["O", 0.2587, 0.4559, 0.3736], ["Lu", 0.845, 0.689, 0.7549], ["O", 0.3084, 0.5832, 0.488], ["Lu", 0.485, 0.1563, 0.8255], ["O", 0.0399, 0.0677, 0.3858], ["O", 0.8634, 0.3753, 0.6498], ["O", 0.2675, 0.0497, 0.8714], ["Lu", 0.656, 0.5322, 0.3267], ["O", 0.8039, 0.6702, 0.5761], ["Lu", 0.9418, 0.6666, 0.4098], ["Lu", 0.3924, 0.1315, 0.3252], ["O", 0.4864, 0.412, 0.4955], ["O", 0.4765, 0.6953, 0.831], ["O", 0.0367, 0.6916, 0.6397], ["O", 0.5079, 0.0716, 0.6192], ["Lu", 0.5536, 0.4131, 0.7451], ["O", 0.9091, 0.7892, 0.8339], ["O", 0.5738, 0.5756, 0.8984], ["Lu", 0.3922, 0.5869, 0.3023], ["O", 0.7074, 0.9014, 0.7864], ["O", 0.2866, 0.3839, 0.2697], ["Lu", 0.6001, 0.9552, 0.3018], ["Lu", 0.6601, 0.0162, 0.6088], ["O", 0.7104, 0.3878, 0.543], ["O", 0.4557, 0.6139, 0.5938], ["O", 0.5704, 0.572, 0.6824], ["Lu", 0.4916, 0.2542, 0.4556], ["O", 0.2829, 0.7335, 0.5642], ["O", 0.3879, 0.0422, 0.4077], ["Lu", 0.7613, 0.1172, 0.8454], ["O", 0.9229, 0.3009, 0.8922], ["O", 0.1088, 0.8659, 0.3709], ["O", 0.022, 0.1871, 0.6846], ["O", 0.1473, 0.6724, 0.4072], ["O", 0.4859, 0.8493, 0.3768], ["O", 0.871, 0.8352, 0.6902], ["O", 0.7054, 0.1072, 0.6917], ["O", 0.7141, 0.8782, 0.5626], ["O", 0.6401, 0.6205, 0.786], ["Lu", 0.7779, 0.3055, 0.7353], ["Lu", 0.9904, 0.2992, 0.6235], ["Lu", 0.2898, 0.821, 0.3513], ["O", 0.7267, 0.9656, 0.4419], ["O", 0.187, 0.4923, 0.6641], ["O", 0.6633, 0.215, 0.4482], ["Lu", 0.8285, 0.0251, 0.7204], ["Lu", 0.1929, 0.2547, 0.342], ["Lu", 0.893, 0.5299, 0.595], ["Lu", 0.8786, 0.116, 0.3831], ["Lu", 0.3218, 0.9318, 0.5737], ["O", 0.8369, 0.1643, 0.5656], ["O", 0.8663, 0.7854, 0.4575], ["O", 0.0652, 0.0436, 0.5051], ["Lu", 0.4011, 0.4807, 0.8353], ["Lu", 0.7109, 0.7859, 0.4016], ["O", 0.1794, 0.8661, 0.4958], ["O", 0.1758, 0.7096, 0.8553], ["O", 0.7152, 0.4969, 0.415], ["O", 0.3934, 0.1456, 0.5299], ["O", 0.3395, 0.965, 0.7852], ["O", 0.3905, 0.285, 0.6282], ["O", 0.1977, 0.0931, 0.2965], ["O", 0.9382, 0.2143, 0.4601], ["O", 0.9317, 0.4436, 0.4225], ["O", 0.8982, 0.4439, 0.3105], ["O", 0.8377, 0.7161, 0.3442], ["Lu", 0.0907, 0.491, 0.3594], ["Lu", 0.2287, 0.1736, 0.5651], ["Lu", 0.3669, 0.4472, 0.6558], ["O", 0.5737, 0.3169, 0.3302], ["O", 0.4699, 0.3383, 0.8243], ["O", 0.1883, 0.4197, 0.8354], ["O", 0.7464, 0.0762, 0.2352], ["Lu", 0.0569, 0.4917, 0.8454], ["Lu", 0.3889, 0.8207, 0.8286], ["O", 0.7376, 0.1608, 0.3368], ["Lu", 0.1154, 0.3479, 0.7489], ["Lu", 0.2406, 0.531, 0.5729], ["O", 0.7081, 0.2616, 0.8193], ["O", 0.7913, 0.9335, 0.3329], ["Lu", 0.7021, 0.5671, 0.4991], ["Lu", 0.5513, 0.9997, 0.4416], ["O", 0.5431, 0.0059, 0.8588], ["Lu", 0.7082, 0.7703, 0.8532], ["O", 0.945, 0.6249, 0.502], ["Lu", 0.5452, 0.7255, 0.742], ["O", 0.1422, 0.9731, 0.5952], ["O", 0.3817, 0.7727, 0.7392], ["Lu", 0.6955, 0.7339, 0.6289], ["Lu", 0.7491, 0.3388, 0.3748], ["Lu", 0.8721, 0.0387, 0.5082], ["O", 0.1795, 0.3227, 0.583], ["O", 0.7979, 0.9699, 0.8957], ["O", 0.5368, 0.5994, 0.3651], ["Lu", 0.8593, 0.3274, 0.4965], ["O", 0.2784, 0.8887, 0.665], ["O", 0.5375, 0.2121, 0.733], ["O", 0.5685, 0.5638, 0.2553], ["O", 0.3245, 0.2381, 0.4055], ["O", 0.5262, 0.7727, 0.2558], ["O", 0.3466, 0.4318, 0.7444], ["O", 0.4259, 0.9825, 0.2944], ["O", 0.0145, 0.2729, 0.3233], ["Lu", 0.1294, 0.8598, 0.8281], ["Lu", 0.4034, 0.4989, 0.4394], ["Lu", 0.1489, 0.6591, 0.4925], ["Lu", 0.5051, 0.7515, 0.5275], ["O", 0.0674, 0.7708, 0.7483], ["O", 0.9023, 0.1986, 0.7767], ["H", 0.7714, 0.0228, 0.2131], ["H", 0.5865, 0.7437, 0.2412], ["H", 0.301, 0.346, 0.237], ["H", 0.5459, 0.5085, 0.223], ["H", 0.987, 0.2786, 0.9078], ["H", 0.2495, 0.1003, 0.8981], ["H", 0.8886, 0.9994, 0.9077], ["H", 0.607, 0.5129, 0.8955]]}, "definitions": "The barrier for holes is the channel's valence edge less the insulator's, and that for electrons is the insulator's conduction edge less the channel's. By our own rule, the glass's valence edge passes over one filled level for every 20 anions, which in oxides usually puts it 0.2 to 0.7 eV under the highest, and with nitrogen can put it further. Its conduction edge passes over up to as many empty levels that are spread over fewer than ten atoms.", "run_times": ["r²SCAN and HSE06 on the channel in our DFT code, 2 runs (3 to 12 atoms): 24 to 45 s each on 16 vCPUs (AMD EPYC, Intel Xeon).", "melt, quench and vibrations of the glass with PET-MAD, 6 runs (100 atoms): 776 to 1,995 s each on 4 vCPUs (AMD EPYC, Intel Xeon).", "r²SCAN relaxation of the glass in our DFT code, 6 runs (100 atoms): 135 to 831 s each on 16 vCPUs (AMD EPYC).", "levels of the glass in our DFT code, once with HSE06 and twice with dielectric-dependent PBE0, 6 runs (100 atoms): 531 to 915 s each on 16 vCPUs (AMD EPYC, Intel Xeon).", "melt and quench of the film with PET-MAD, 16 runs (132 atoms): 751 to 2,851 s each on 4 vCPUs (AMD EPYC, Intel Xeon).", "relaxation of the sheet on the film with PET-MAD and D3, 16 runs (168 atoms): 379 to 707 s each on 4 vCPUs (AMD EPYC).", "r²SCAN+rVV10 relaxation of the stack in our DFT code, 16 runs (168 atoms): 121 to 255 s each on 16 vCPUs (AMD EPYC, Intel Xeon)."]}